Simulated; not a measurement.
{"formula": "YPO4", "space_group": "P2_1/c", "property": "Seebeck coefficient against doping and temperature", "of": {"carriers": "electrons"}, "method": {"name": "Boltzmann equation at a constant relaxation time, on r²SCAN's bands with spin–orbit coupling", "program": "The DFT code and BoltzTraP2 26.3.1", "known_error": "In our only tests with gaps over 1 eV in r²SCAN, on three oxides and TiCoSb, whose gaps reach 2.2 eV, it fell short of all 14 measured coefficients, typically by a third."}, "notes": ["BoltzTraP2 interpolated the bands from 200 k-points that symmetry leaves distinct, and misses further points near the edges by about 2 meV.", "Each mass is that of one parabolic band with as many electrons and the same conductivity or Seebeck coefficient.", "The values without an axis are for grains of all orientations side by side. In so low a symmetry the axes are the conductivity's principal ones, which are found anew at each doping and temperature.", "While one sign of carrier conducts, the coefficient depends on how the relaxation time changes with energy, and not on its length. The second set of values has scattering in proportion to the density of states, which in doped crystals missed measurements by more, nearly always falling short, and sometimes had the wrong sign.", "Doping only moves the Fermi level in the static crystal's bands, which is crude at 10²¹ per cm³. Phonon drag and polarons are left out, and whether the crystal can be so doped or so heated isn't calculated.", "The remaining notes are on the crystal's structure and ground state.", "The gap in r²SCAN is typically 20 to 30% too narrow, by our tests."], "caution": "Some of these results are doubtful; see the notes after them.", "values": {"net_doping_per_cm3": [1e+18, 1e+19, 1e+20, 1e+21], "seebeck_coefficient_microvolt_per_K": {"300 K": [-599, -402, -221, -96], "600 K": [-730, -532, -338, -163], "900 K": [-789, -591, -394, -204]}, "seebeck_coefficient_with_scattering_by_density_of_states_microvolt_per_K": {"300 K": [-506, -309, -125, -12], "600 K": [-627, -429, -235, -67], "900 K": [-700, -502, -305, -121]}, "seebeck_coefficient_by_axis_microvolt_per_K": {"best conducting": {"300 K": [-603, -406, -224, -93], "600 K": [-728, -530, -335, -159], "900 K": [-785, -586, -389, -198]}, "second": {"300 K": [-609, -412, -232, -99], "600 K": [-738, -540, -345, -168], "900 K": [-797, -598, -401, -210]}, "third": {"300 K": [-558, -361, -180, -116], "600 K": [-730, -532, -341, -188], "900 K": [-808, -610, -414, -229]}}, "conductivity_over_relaxation_time_1e18_per_ohm_m_s": {"300 K": [0.016, 0.16, 1.5, 9.9], "600 K": [0.0093, 0.092, 0.9, 7.2], "900 K": [0.0061, 0.061, 0.6, 5.3]}, "conductivity_over_relaxation_time_by_axis_1e18_per_ohm_m_s": {"best conducting": {"300 K": [0.033, 0.33, 3.1, 21], "600 K": [0.02, 0.2, 1.9, 15], "900 K": [0.013, 0.13, 1.3, 11]}, "second": {"300 K": [0.0086, 0.086, 0.81, 6.1], "600 K": [0.0055, 0.054, 0.53, 4.4], "900 K": [0.0037, 0.037, 0.37, 3.3]}, "third": {"300 K": [0.0054, 0.053, 0.44, 2.1], "600 K": [0.0026, 0.026, 0.25, 1.9], "900 K": [0.0018, 0.018, 0.18, 1.6]}}, "fermi_level_above_the_conduction_band_bottom_eV": {"300 K": [-0.11, -0.05, 0.02, 0.11], "600 K": [-0.31, -0.19, -0.07, 0.07], "900 K": [-0.54, -0.36, -0.18, 0.01]}, "conductivity_mass_in_electron_masses": {"300 K": [1.8, 1.8, 1.9, 2.8], "600 K": [3.0, 3.0, 3.1, 3.9], "900 K": [4.6, 4.6, 4.7, 5.3]}, "seebeck_mass_in_electron_masses": {"300 K": [2.3, 2.3, 2.5, 3.4], "600 K": [3.1, 3.1, 3.2, 3.5], "900 K": [3.3, 3.3, 3.3, 3.3]}, "highest_power_factor_over_relaxation_time_1e10_W_per_m_K2_s": {"300 K": 9.5, "600 K": 19, "900 K": 22}, "doping_at_that_power_factor_per_cm3": {"300 K": 6e+20, "600 K": 9e+20, "900 K": 1e+21}, "seebeck_coefficient_at_that_power_factor_microvolt_per_K": {"300 K": -120, "600 K": -168, "900 K": -204}, "gap_of_these_bands_eV": 6.4}, "structure": {"cell": {"a": 6.292, "b": 6.777, "c": 7.912, "beta": 126.18}, "sites": [["Y", "4e", 0.1887, 0.1522, 0.2816], ["P", "4e", 0.311, 0.6603, 0.1981], ["O", "4e", 0.1208, 0.6616, 0.6144], ["O", "4e", 0.1807, -0.0014, 0.7475], ["O", "4e", 0.3447, 0.5993, 0.028], ["O", "4e", 0.4054, 0.2085, 0.1178]], "relaxed_in": "r²SCAN", "starting_structure": "a calculated one from the Materials Cloud three-dimensional crystals database, as copied in the data set Massive Atomic Diversity"}, "ground_state": {"method": "r²SCAN", "program": "dft", "energy_above_hull_meV_per_atom": 38, "magnetic_order": "none"}, "notes_on_the_results": {"notes": ["The bands have a gap of 6.40 eV, against a gap of 6.40 eV without spin–orbit coupling.", "Within 0.3 eV of their bottom, the conduction bands have minima at Γ (one valley) and at the zone-boundary point k = (0, 0.5, 0) (one valley, 0.08 eV higher). Here k is in the reciprocal axes of the conventional cell. Valleys with a barrier of under 15 meV between them count as one.", "The highest power factor is sought among the dopings of 10¹⁷ to 10²¹ per cm³ that give the coefficient the carriers' own sign, and leave the Fermi level within 0.5 eV of the gap. At 900 K it is still rising at one of those limits.", "The remaining notes are on the crystal's structure and ground state.", "The crystal lies 38 meV per atom above another structure of this formula, a measured one (COD 1530427) in space group I4_1/amd."]}, "run_times": {"this_property": ["r²SCAN+SOC single point with band energies, 3 runs (24 atoms, 36 k-points): from 18 s (bands at 24 k-points) to 61 s (bands at 162 k-points) on 16 vCPUs (AMD EPYC), summing to 1.8 min.", "BoltzTraP2, band interpolation and Boltzmann transport (24 atoms, 22 bands, 200 irreducible k-points): 6 s on 4 vCPUs (Intel Xeon).", "BoltzTraP2, band interpolation and search for valleys (24 atoms, 22 bands, 200 irreducible k-points): 2 s on 4 vCPUs (Intel Xeon).", "Together these used 29 vCPU-minutes."]}}